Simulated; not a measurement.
{"formula": "Sc5CCl8", "space_group": "C2/m", "property": "optical response and colour of a metal", "method": {"name": "r²SCAN", "program": "dft", "known_error": "In our tests on 21 metals, its reflectance near 633 nm missed the measured one by 4 percentage points in the median, but by 19 to 28 in copper, TiN and AuAl₂, and in an earlier test by 38 in VN."}, "notes": ["The spectrum is that of independent particles, without local fields or spin–orbit coupling. The free electrons' damping isn't calculated, but taken as 0.1 eV. The transitions between bands are smeared by 0.1 eV, and their lifetimes, which would smooth peaks and dips, are left out.", "A reflectance is a flat surface's at normal incidence, and the colour is that of its mirror reflection in daylight. They and ε are means over polarisations. The film is free-standing and has that mean ε, and the sunlight is AM1.5G. The sphere is far smaller than the wavelength, and a value for a range is a mean over photon energy. The dip is the lowest clear local minimum from 390 to 750 nm, and its place is only rough.", "The lowest plasmon is taken as the first energy at which ε₁ rises through zero with an ε₂ under 2, or under 5 if that zero is sharp. The strongest peak of energy loss can lie far higher."], "caution": "Some of these results are doubtful; see the notes after them.", "structure": {"cell": {"a": 17.993, "b": 3.533, "c": 12.121, "beta": 130.18}, "sites": [["Sc", "2a", 0, 0, 0], ["Sc", "4i", 0.1609, 0, 0.6718], ["Sc", "4i", 0.4894, 0, 0.6143], ["C", "2c", 0, 0, 0.5], ["Cl", "4i", 0.0256, 0, 0.2331], ["Cl", "4i", 0.3016, 0, 0.437], ["Cl", "4i", 0.3271, 0, 0.1662], ["Cl", "4i", 0.3687, 0, 0.8938]], "relaxed_in": "r²SCAN", "starting_structure": "a calculated one from the Materials Project"}, "values": {"unscreened_plasma_energy_of_free_electrons_eV": 1.92, "least_unscreened_plasma_energy_over_polarisations_eV": 0.29, "polarisation_of_plasmon_and_onset": "in the direction in which the crystal conducts best", "lowest_plasmon_eV": 1.63, "interband_onset_eV": null, "width_of_clear_window_above_plasmon_eV": 0.14, "reflectance_percent": {"450 nm": 11, "550 nm": 27, "633 nm": 20, "650 nm": 20}, "permittivity_at_633_nm": {"ε1": 5.8, "ε2": 3.7}, "dip_in_reflectance": {"wavelength_nm": 730, "reflectance_percent": 19}, "interband_ε2": {"0.5 eV": 4.5, "0.75 eV": 5.0, "1 eV": 3.0, "1.25 eV": 1.7, "1.5 eV": 0.7, "2 eV": 3.9, "3 eV": 1.8, "5 eV": 2.5}, "colour_CIELAB": {"L*": 57, "a*": -19, "b*": 22, "C*": 29}, "sunlight_absorbed_by_an_opaque_piece_percent": 73, "daylight_through_a_10_nm_film_percent": 60, "width_of_hyperbolic_range_eV": 0.54, "absorption_of_a_small_sphere_in_water_um2_per_um3": {"400 to 700 nm": 14, "700 to 1350 nm": 13}, "mean_interband_ε2_from_800_to_2500_nm": 2.9}, "ground_state": {"method": "r²SCAN", "program": "dft", "energy_above_hull_meV_per_atom": 5, "magnetic_order": "none"}, "notes_on_the_results": {"notes": ["The free electrons' plasma energy is 1.92 eV (3.3 along b, 0.4 at 61° from a and 0.3 at 21° from c). The plasmon is given for light polarised in the direction in which the crystal conducts best. With the transitions between bands, the lowest plasmon lies at 1.63 eV, where that polarisation's ε₁ rises through zero and ε₂, with the free electrons' part, is 0.99.", "Up to 8 eV, the mean ε₂ of the transitions between bands has local peaks of 6.6 at 2.2 eV, 4.5 at 5.6 eV and 5.4 at 7.6 eV. For light polarised in the direction in which the crystal conducts best, the ε₂ of the transitions between bands is already over 1 at 0.3 eV, the lowest energy that is looked at, so no onset is given. But it falls under 1 higher up. Counting only energies below 5 eV, it stays there longest from 2.51 eV, and that stretch ends at 3.70 eV. It stays under 1 from the plasmon up to 1.77 eV, which is a clear window of 0.14 eV.", "At 633 nm, by axis, ε is 2.0 + 1.4i along b, 5.6 + 3.2i at 9° from c and 9.7 + 6.6i nearly perpendicular to the bc plane. Depending on the polarisation, the reflectance runs from 7 to 32%, a contrast of 25 points.", "Between 0.5 and 5 eV, a small sphere of it in water absorbs with its most prominent peak at 2.54 eV, where its cross-section for each volume is 39 μm² per μm³ and ε is −2.5 + 2.4i for the polarisation that absorbs most. The sphere's plasmon needs ε₁ near −3.5 and a small ε₂.", "From 0.3 eV, the lowest energy that is looked at, to 0.84 eV the crystal is hyperbolic: ε₁ is negative for one polarisation and positive for another, and in both larger in size than ε₂. The loss matters least at 0.70 eV, where ε is −20 + 3.9i along b and 11 + 1.9i at 5° from c. Its upper end is set by the positive ε₁, and just beyond it ε is 7.9 + 8.0i along c. The next widest such range is from 0.95 to 1.48 eV.", "Its free electrons move almost only along one direction. Such a metal often opens a gap by a Peierls distortion, which needs a larger cell or less symmetry than the relaxation allows."]}, "run_times": {"this_property": ["r²SCAN single point with independent-particle optics (14 atoms, 216 k-points, 109 empty bands): 40 min on 16 vCPUs (AMD EPYC)."]}}